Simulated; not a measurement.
{"formula": "HfPd9Ag2", "space_group": "P4/mmm", "property": "Bader charges", "method": {"name": "r²SCAN, with Bader's analysis of the density", "program": "our DFT code", "known_error": "In our tests on over 100 crystals, our DFT code's and VASP's mean charges of an element differed by 0.01 e in the median, and by about 0.3 e at most, in perchlorates, where our DFT code's match a calculation with all the electrons."}, "notes": ["Sites are numbered by element in the order of the structure's list, and are given only where an element's atoms differ by 0.05 e or more.", "A Bader charge is not an oxidation state: in a salt it's usually smaller, and in an alloy it also counts how the atoms share the space.", "Our own script averages the atoms' charges, and gives any maximum of the density on a bond between two like atoms of a non-metal or metalloid to those atoms.", "Electrons between the atoms, as in an electride, count as an atom's unless the density has a maximum there.", "The values leave out spin–orbit coupling."], "structure": {"cell": {"a": 3.982, "c": 11.81}, "sites": [["Hf", "1a", 0, 0, 0], ["Pd", "1c", 0.5, 0.5, 0], ["Pd", "2e", 0, 0.5, 0.5], ["Pd", "2h", 0.5, 0.5, 0.3317], ["Pd", "4i", 0, 0.5, 0.164], ["Ag", "2g", 0, 0, 0.335]], "relaxed_in": "r²SCAN", "starting_structure": "a calculated one from the Alexandria database"}, "values": {"mean_charges_e": {"Hf": 1.88, "Pd": -0.24, "Ag": 0.15}, "charges_of_unlike_sites_e": {"Pd1": -0.5, "Pd2": -0.07, "Pd3": -0.09, "Pd4": -0.34}, "mean_basin_volumes_Å3": {"Hf": 12.1, "Pd": 16.1, "Ag": 15.1}}, "ground_state": {"method": "r²SCAN", "program": "our DFT code", "energy_above_hull_meV_per_atom": 28, "magnetic_order": "none"}, "run_times": {"this_property": ["Our DFT code, r²SCAN single point with Bader charges (12 atoms, 486 k-points): 22 s on 4 vCPUs (AMD EPYC)."]}}